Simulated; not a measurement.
{"formula": "Sc5TeSe4", "space_group": "Immm", "property": "shifts of the vibrations at Γ with pressure", "method": {"name": "harmonic modes at Γ, from force constants by perturbation theory in r²SCAN, in cells with 2% less and more volume, with the shape and atoms relaxed", "program": "The DFT code, with our own scripts for the modes and their slopes", "known_error": "In our only test on a metal, Sb, the slope was nearly twice the measured one, while in 14 insulators without moments, half of 62 measured slopes, all under 10 cm⁻¹ per GPa, were met within 0.4."}, "notes": ["A Grüneisen parameter is −d ln ν/d ln V, and a slope is that times the frequency over the bulk modulus, both at zero pressure and 0 K.", "In our tests, two codes' Grüneisen parameters differed by up to 0.15 for lines above 170 cm⁻¹, and mostly by up to 0.4 for those from 90 to 150, and none under 90 was compared. For a line near 90 cm⁻¹ that pressure softens fast, they were −5.9 and −4.4.", "In our tests on 20 non-magnetic metals in r²SCAN, 1.5 times the k-points along each axis changed the highest line's Grüneisen parameter by 3% or less in 18, and by 10 and 14% in the other two.", "The k-points can move a metal's low modes far: in our tests a denser mesh raised one by half in one metal, and made a large imaginary one real in another.", "Wavevectors q are in the reciprocal axes of the conventional cell.", "The values leave out spin–orbit coupling."], "caution": "Some of these results are doubtful; see the notes after them.", "structure": {"cell": {"a": 3.916, "b": 5.567, "c": 19.623}, "sites": [["Sc", "2a", 0, 0, 0], ["Sc", "4i", 0, 0, 0.199], ["Sc", "4i", 0, 0, 0.3886], ["Te", "2d", 0.5, 0, 0.5], ["Se", "4j", 0.5, 0, 0.1003], ["Se", "4j", 0.5, 0, 0.2955]], "relaxed_in": "r²SCAN", "starting_structure": "a calculated one from the Alexandria database"}, "values": {"highest_mode_slope_cm-1_per_GPa": 6.6, "highest_mode_gruneisen_parameter": 1.9, "least_gruneisen_parameter_of_modes_from_50_cm-1": -0.3, "modes": [{"frequency_cm-1": 55, "symmetry": "B2u", "allowed_in": "infrared", "gruneisen_parameter": -0.3, "slope_cm-1_per_GPa": -0.2, "kinetic_energy_and_motion": "Te 52%, Sc 36%"}, {"frequency_cm-1": 64, "symmetry": "B3g", "allowed_in": "Raman", "gruneisen_parameter": 0.6, "slope_cm-1_per_GPa": 0.4, "kinetic_energy_and_motion": "Sc 52%, Se 48%"}, {"frequency_cm-1": 69, "symmetry": "B2u", "allowed_in": "infrared", "gruneisen_parameter": 0.1, "slope_cm-1_per_GPa": 0.1, "kinetic_energy_and_motion": "Se 54%, Sc 46%"}, {"frequency_cm-1": 71, "symmetry": "B3g", "allowed_in": "Raman", "gruneisen_parameter": 0.3, "slope_cm-1_per_GPa": 0.3, "kinetic_energy_and_motion": "Se 55%, Sc 45%"}, {"frequency_cm-1": 79, "symmetry": "B1u", "allowed_in": "infrared", "gruneisen_parameter": 1.6, "slope_cm-1_per_GPa": 1.5, "kinetic_energy_and_motion": "Sc 50%, Te 27%, Se 22%"}, {"frequency_cm-1": 79, "symmetry": "B3u", "allowed_in": "infrared", "gruneisen_parameter": 1.3, "slope_cm-1_per_GPa": 1.3, "kinetic_energy_and_motion": "Sc 43%, Te 29%, Se 28%"}, {"frequency_cm-1": 95, "symmetry": "B2g", "allowed_in": "Raman", "gruneisen_parameter": 1.3, "slope_cm-1_per_GPa": 1.5, "kinetic_energy_and_motion": "Se 57%, Sc 43%"}, {"frequency_cm-1": 106, "symmetry": "Ag", "allowed_in": "Raman", "gruneisen_parameter": 1.2, "slope_cm-1_per_GPa": 1.6, "kinetic_energy_and_motion": "Se 54%, Sc 46%"}, {"frequency_cm-1": 118, "symmetry": "B3u", "allowed_in": "infrared", "gruneisen_parameter": 2.3, "slope_cm-1_per_GPa": 3.4, "kinetic_energy_and_motion": "Sc 40%, Te 36%, Se 24%"}, {"frequency_cm-1": 129, "symmetry": "B2g", "allowed_in": "Raman", "gruneisen_parameter": 2.2, "slope_cm-1_per_GPa": 3.4, "kinetic_energy_and_motion": "Se 60%, Sc 40%"}, {"frequency_cm-1": 134, "symmetry": "B1u", "allowed_in": "infrared", "gruneisen_parameter": 2.4, "slope_cm-1_per_GPa": 3.9, "kinetic_energy_and_motion": "Sc 60%, Te 27%"}, {"frequency_cm-1": 148, "symmetry": "Ag", "allowed_in": "Raman", "gruneisen_parameter": 2.0, "slope_cm-1_per_GPa": 3.6, "kinetic_energy_and_motion": "Sc 51%, Se 49%"}, {"frequency_cm-1": 167, "symmetry": "B3u", "allowed_in": "infrared", "gruneisen_parameter": 2.2, "slope_cm-1_per_GPa": 4.5, "kinetic_energy_and_motion": "Sc 61%, Se 29%"}, {"frequency_cm-1": 171, "symmetry": "B1u", "allowed_in": "infrared", "gruneisen_parameter": 2.11, "slope_cm-1_per_GPa": 4.4, "kinetic_energy_and_motion": "Se 46%, Sc 37%, Te 16%"}, {"frequency_cm-1": 186, "symmetry": "B2g", "allowed_in": "Raman", "gruneisen_parameter": 2.14, "slope_cm-1_per_GPa": 4.8, "kinetic_energy_and_motion": "Sc 60%, Se 40%; stretches Sc–Se"}, {"frequency_cm-1": 188, "symmetry": "Ag", "allowed_in": "Raman", "gruneisen_parameter": 2.13, "slope_cm-1_per_GPa": 4.9, "kinetic_energy_and_motion": "Se 53%, Sc 47%; stretches Sc–Se"}, {"frequency_cm-1": 199, "symmetry": "B2u", "allowed_in": "infrared", "gruneisen_parameter": 2.69, "slope_cm-1_per_GPa": 6.5, "kinetic_energy_and_motion": "Se 50%, Sc 48%; stretches Sc–Se"}, {"frequency_cm-1": 200, "symmetry": "B3g", "allowed_in": "Raman", "gruneisen_parameter": 2.75, "slope_cm-1_per_GPa": 6.7, "kinetic_energy_and_motion": "Se 54%, Sc 46%; stretches Sc–Se"}, {"frequency_cm-1": 202, "symmetry": "B3u", "allowed_in": "infrared", "gruneisen_parameter": 2.42, "slope_cm-1_per_GPa": 6.0, "kinetic_energy_and_motion": "Sc 60%, Se 35%; stretches Sc–Se"}, {"frequency_cm-1": 205, "symmetry": "B3g", "allowed_in": "Raman", "gruneisen_parameter": 2.57, "slope_cm-1_per_GPa": 6.4, "kinetic_energy_and_motion": "Sc 57%, Se 43%; stretches Sc–Se"}, {"frequency_cm-1": 205, "symmetry": "B1u", "allowed_in": "infrared", "gruneisen_parameter": 2.43, "slope_cm-1_per_GPa": 6.1, "kinetic_energy_and_motion": "Sc 56%, Se 37%; stretches Sc–Se"}, {"frequency_cm-1": 208, "symmetry": "B2u", "allowed_in": "infrared", "gruneisen_parameter": 2.38, "slope_cm-1_per_GPa": 6.0, "kinetic_energy_and_motion": "Sc 64%, Se 36%; stretches Sc–Se"}, {"frequency_cm-1": 227, "symmetry": "Ag", "allowed_in": "Raman", "gruneisen_parameter": 1.93, "slope_cm-1_per_GPa": 5.3, "kinetic_energy_and_motion": "Sc 56%, Se 44%; stretches Sc–Se"}, {"frequency_cm-1": 237, "symmetry": "B1u", "allowed_in": "infrared", "gruneisen_parameter": 1.88, "slope_cm-1_per_GPa": 5.4, "kinetic_energy_and_motion": "Sc 63%, Se 33%; stretches Sc–Se"}, {"frequency_cm-1": 238, "symmetry": "B2g", "allowed_in": "Raman", "gruneisen_parameter": 1.81, "slope_cm-1_per_GPa": 5.2, "kinetic_energy_and_motion": "Sc 56%, Se 44%; stretches Sc–Se"}, {"frequency_cm-1": 240, "symmetry": "B3u", "allowed_in": "infrared", "gruneisen_parameter": 1.82, "slope_cm-1_per_GPa": 5.3, "kinetic_energy_and_motion": "Sc 62%, Se 36%; stretches Sc–Se"}, {"frequency_cm-1": 285, "symmetry": "B2u", "allowed_in": "infrared", "gruneisen_parameter": 1.9, "slope_cm-1_per_GPa": 6.6, "kinetic_energy_and_motion": "Sc 73%, Te 27%; stretches Sc–Te"}], "bulk_modulus_GPa": 82, "percent_change_of_axes_for_1_percent_of_volume": {"a": 0.33, "b": 0.35, "c": 0.32}}, "ground_state": {"method": "r²SCAN", "program": "dft", "energy_above_hull_meV_per_atom": 74, "magnetic_order": "none"}, "notes_on_the_results": {"notes": ["If it's really a metal, free electrons largely hide the infrared lines.", "Its harmonic spectrum, by frozen waves, has a mode of 38i cm⁻¹ at the zone-boundary point q = (0, 0, 1), so the crystal may distort at 0 K, and all of this is for the undistorted structure."]}, "run_times": {"this_property": ["r²SCAN relaxation in a fixed cell, 6 runs (10 atoms, 400 k-points): from 14 s (2 steps) to 28 s (4 steps) on 16 vCPUs (Intel Xeon), summing to 2.1 min.", "r²SCAN DFPT Γ-point phonons with their ground state, 3 runs (10 atoms, 400 k-points): 17 to 57 min each on 16 vCPUs, summing to 91 min.", "Together these used 25 vCPU-hours."]}}